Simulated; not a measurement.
{"material": "amorphous Ge₂₈Si₂₄As₈Se₄₀", "nominal_atomic_percent": {"As": 8.0, "Ge": 28.0, "Se": 40.0, "Si": 24.0}, "how_its_cells_were_made": "A learned potential (a NEP) cooled 6 melts of about 100 atoms (starting temperature 1200 K) at 0.7 K/ps, under 0.3 GPa, and another, PET-MAD, annealed them. VASP, in r²SCAN+rVV10 without spin, then relaxed each glass's atoms and volume at 0 K. The melts were cooled under a load, which was chosen to bring six trial glasses near their measured densities. So fast a quench leaves more disorder than a real glass has, and the composition may really crystallise or unmix.", "cell": "Number 3 of 6. One cell's values scatter about the glass's.", "atoms_in_the_cell": {"As": 8, "Ge": 28, "Se": 40, "Si": 24}, "structure": {"method": "A learned potential's quench, last relaxed in r²SCAN+rVV10 by our DFT code.", "cubic_cell_side_angstrom": 13.814, "positions_angstrom": {"As": [[0.98, 5.71, 4.92], [8.18, 0.99, 12.31], [7.5, 4.7, 7.31], [13.46, 2.94, 2.11], [1.79, 13.01, 3.9], [12.52, 6.3, 12.15], [8.05, 3.35, 5.29], [8.67, 5.49, 12.45]], "Ge": [[7.83, 7.02, 6.53], [5.67, 8.33, 6.55], [0.1, 1.31, 11.3], [0.59, 0.25, 7.74], [12.1, 8.5, 3.68], [0.02, 8.39, 11.85], [1.89, 7.31, 3.38], [3.84, 3.56, 10.02], [1.72, 3.98, 3.14], [11.44, 13.36, 13.79], [10.01, 7.77, 7.39], [2.04, 7.73, 10.32], [7.28, 1.46, 8.43], [9.41, 9.06, 0.12], [1.66, 11.07, 2.4], [12.83, 9.98, 13.54], [10.13, 8.42, 9.78], [11.63, 8.46, 1.22], [0.61, 9.37, 3.81], [2.79, 1.37, 3.0], [5.32, 1.24, 3.65], [12.32, 10.92, 6.87], [10.69, 9.53, 5.64], [4.07, 9.86, 7.92], [1.9, 12.39, 6.33], [0.79, 10.24, 6.12], [10.75, 11.08, 12.93], [10.13, 7.44, 12.08]], "Se": [[6.41, 13.14, 9.47], [13.01, 3.1, 9.56], [3.12, 1.34, 10.53], [12.39, 13.3, 6.38], [9.77, 1.04, 8.59], [9.18, 4.21, 10.47], [1.39, 6.74, 0.99], [8.41, 7.15, 4.2], [4.01, 6.41, 6.34], [2.34, 11.01, 12.45], [8.77, 10.4, 9.85], [3.99, 2.95, 7.7], [4.85, 10.19, 10.16], [4.8, 3.1, 13.41], [3.42, 0.1, 0.4], [1.88, 8.84, 7.77], [11.43, 1.24, 12.0], [10.52, 1.17, 1.47], [1.57, 2.27, 5.19], [12.59, 8.94, 9.67], [11.7, 2.72, 5.79], [11.3, 5.76, 7.65], [5.27, 5.14, 2.91], [4.02, 10.65, 1.95], [5.91, 6.79, 9.57], [7.03, 1.6, 1.94], [0.71, 3.28, 12.87], [5.82, 13.01, 4.91], [9.35, 0.2, 4.76], [1.95, 5.32, 9.93], [6.15, 11.61, 12.93], [8.25, 11.82, 2.24], [5.32, 8.91, 4.25], [8.41, 10.55, 5.93], [12.18, 11.82, 3.06], [5.29, 7.56, 12.96], [0.02, 13.66, 0.23], [9.86, 4.59, 2.09], [0.37, 12.4, 9.7], [3.96, 12.14, 7.42]], "Si": [[6.5, 6.07, 11.69], [13.24, 2.02, 4.23], [7.95, 12.26, 4.48], [6.28, 13.57, 11.68], [0.07, 4.41, 11.1], [5.81, 3.52, 4.51], [8.78, 0.23, 2.54], [5.26, 4.43, 6.57], [9.29, 5.05, 4.27], [4.23, 6.91, 4.0], [12.89, 6.45, 0.71], [4.42, 1.07, 12.41], [9.78, 0.22, 10.68], [4.04, 11.75, 13.79], [12.16, 4.87, 2.24], [0.75, 11.49, 0.24], [11.26, 4.97, 5.51], [5.74, 3.86, 11.49], [13.22, 13.44, 4.13], [4.43, 8.06, 10.87], [12.66, 6.14, 4.13], [7.52, 2.58, 10.63], [10.42, 11.76, 10.65], [12.3, 11.26, 9.27]]}}, "density": {"method": "The volume that VASP's r²SCAN+rVV10 gave after the learned potential's quench.", "known_error": "It was about 4% under the measured density in 32 chalcogenide glasses and films.", "g_per_cm3": 4.07}, "thermal_conductivity": {"method": "Calculated by the harmonic theory of Allen and Feldman, in r²SCAN+rVV10 without spin, by our plane-wave PAW DFT code. That relaxed the cell's atoms again at its volume, to 0.003 eV/Å, and found its force constants by perturbation theory, at 300 eV and Γ. They were interpolated to 4×4×4 wavevectors, with the long-ranged forces of the Born charges. A mode's diffusivity sums its couplings to the others by the heat flux, and we gave that sum's delta function a Gaussian's standard deviation of 0.53 meV, which is four spacings of the lower half of the modes. The modes have Bose–Einstein statistics, and the structure is frozen at every temperature. Anharmonicity, the long free paths of sound waves, any electrons' heat and a film's interfaces are left out.", "known_error": "It usually reads low, and it failed its check on changes. For about 35 chalcogenide glasses and films at room temperature, it gave a median of about 0.75 of the measured value, and 0.6 to 1.15 for eight in ten. Most bulk selenides read about 0.7, as did Ge₂Sb₂Te₅, the best-measured film, while one laboratory's films and two Te-rich glasses mostly read high. It followed the changes among bulk Ge–Ga–Se glasses, but among like tellurides it did worse than assuming none. Other temperatures are unchecked, and many such glasses soften or crystallise below 600 K.", "at_300_k_w_per_m_k": 0.198, "along_x_y_and_z_at_300_k_w_per_m_k": [0.209, 0.207, 0.179], "by_temperature_w_per_m_k": {"100 K": 0.171, "150 K": 0.186, "200 K": 0.193, "250 K": 0.196, "300 K": 0.198, "400 K": 0.2, "500 K": 0.202, "600 K": 0.202}}, "dielectric_response": {"method": "Perturbation theory in r²SCAN+rVV10 by our DFT code, on one shifted k-point, with the ions' part from the harmonic modes at Γ. One soft mode can dominate that part in a cell.", "known_error": "These weren't checked against measurements, and defect levels in a quenched cell's gap can inflate them. In 99 chalcogenide cells the electronic constant was a median 6% above that of a method in VASP, and the static one 9%. In this cell, the program warned that the k-points may be too few for this response.", "electronic_dielectric_constant": 10.6, "static_dielectric_constant": 14.9, "mean_born_charges_e": {"As": -0.86, "Ge": 1.15, "Se": -1.6, "Si": 1.62}}, "run_times": ["r²SCAN+rVV10 relaxation, perturbation theory with a field and Allen–Feldman sums in our DFT code (100 atoms): 805 s on 16 vCPUs (AMD EPYC)."]}